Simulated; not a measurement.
{"formula": "KNb3O6(TeO3)2", "space_group": "Pbcm", "property": "orbital make-up of the electronic states", "method": {"name": "r²SCAN, with Löwdin's projections of the states", "program": "our DFT code", "known_error": "In our tests on 61 crystals, our DFT code and VASP agreed within 0.05 eV on a centre and 1 point on a share nine times in ten, but another choice of orbitals often changes a share by 10 to 60% of itself, and typically moves a centre by 0.1 eV, or by 0.3 for an early metal's d and 0.7 for a metal's p."}, "notes": ["Our DFT code projects the states on free atoms' orbitals, made orthogonal by Löwdin's method, and our own script averages over energy, so counts and shares are approximate.", "A shell's centre is the mean energy of the middle 80% of its filled states, over all its element's atoms, and its marks are the means around their 10% and 90% points. Its count includes its share of the bonds, so a formally empty shell has one too.", "What a shell has below the lowest energy that is counted, as in the 2s bands of N, O and F, is left out, so its count can be short.", "Energies are from the valence-band top, and states are counted down to −12 eV, or −17 for K 3p and Te 5s. A shell may have gaps between its marks, so its centre is a mean and needn't be a level. Weight in a distant band can pull a mark far out, and the centre too.", "The shares of the highest filled and the lowest empty state are means over any states that are degenerate with them. Those within 0.3 eV can differ, since a flatter band nearby can outweigh that state.", "The rest of the states lies in shells that aren't named, such as most elements' outer s, or in no orbital, as between the atoms. Most metals' empty p shells aren't projected on, so their neighbours' counts and shares take in part of that weight.", "These states are calculated without spin–orbit coupling, which would split Te 5p.", "The remaining notes are on the crystal's structure and ground state.", "The gap in r²SCAN is typically 20 to 30% too narrow, by our tests."], "structure": {"cell": {"a": 4.019, "b": 14.945, "c": 17.484}, "sites": [["K", "4d", 0.233, 0.0719, 0.25], ["Nb", "4d", 0.2351, 0.7937, 0.25], ["Nb", "8e", 0.2328, 0.6501, 0.0697], ["Te", "8e", 0.3846, 0.0865, 0.5974], ["O", "4c", 0.7063, 0.25, 0], ["O", "4d", 0.2145, 0.3006, 0.25], ["O", "8e", 0.2142, 0.1458, 0.0679], ["O", "8e", 0.2839, 0.5664, 0.5232], ["O", "8e", 0.2902, 0.7075, 0.1682], ["O", "8e", 0.2898, 0.6035, 0.6736], ["O", "8e", 0.2999, 0.531, 0.1298]], "relaxed_in": "r²SCAN", "starting_structure": "a calculated one from the Materials Project"}, "values": {"filled_shells": {"K 3p": {"electrons_per_atom": 6.0, "centre_eV": -11.47, "lower_mark_eV": -11.5, "upper_mark_eV": -11.4}, "Nb 4d": {"electrons_per_atom": 2.5, "centre_eV": -3.53, "lower_mark_eV": -5.2, "upper_mark_eV": -1.8}, "Te 5s": {"electrons_per_atom": 1.3, "centre_eV": -7.67, "lower_mark_eV": -9.6, "upper_mark_eV": -0.7}, "Te 5p": {"electrons_per_atom": 1.8, "centre_eV": -3.99, "lower_mark_eV": -5.3, "upper_mark_eV": -0.9}, "O 2p": {"electrons_per_atom": 4.9, "centre_eV": -2.29, "lower_mark_eV": -4.9, "upper_mark_eV": -0.5}}, "shares_within_0.3_eV_of_the_valence_band_top_percent": {"O 2p": 87, "Te 5p": 5, "Te 5s": 5, "Nb 4d": 1, "the rest": 2}, "shares_within_0.3_eV_of_the_conduction_band_bottom_percent": {"Nb 4d": 80, "O 2p": 8, "Te 5p": 7, "the rest": 5}, "shares_of_the_highest_filled_state_percent": {"O 2p": 87, "Te 5s": 5, "Te 5p": 5, "the rest": 2}, "shares_of_the_lowest_empty_state_percent": {"Nb 4d": 80, "Te 5p": 9, "O 2p": 6, "the rest": 5}}, "ground_state": {"method": "r²SCAN", "program": "our DFT code", "energy_above_hull_meV_per_atom": 0, "magnetic_order": "none"}, "notes_on_the_results": {"notes": ["The highest energy at which K 3p holds most of the states is −11.39 eV, and the next band begins 1.65 eV above that."]}, "run_times": {"this_property": ["Our DFT code, r²SCAN single point with density of states (72 atoms, 54 k-points, 224-point k-mesh for the density of states): 7.8 min on 16 vCPUs (AMD EPYC)."]}}